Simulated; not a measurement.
{"formula": "TeSe2", "space_group": "C2", "property": "shifts of the vibrations at Γ with pressure", "method": {"name": "harmonic modes at Γ, from force constants by displacements in r²SCAN+rVV10, in cells with 2% less and more volume, with the shape and atoms relaxed", "program": "The DFT code, with our own scripts for the modes and their slopes", "known_error": "In our tests on 14 insulators without moments, half of 62 measured slopes, all under 10 cm⁻¹ per GPa, were met within 0.4, and nine in ten within 1.1."}, "notes": ["A Grüneisen parameter is −d ln ν/d ln V, and a slope is that times the frequency over the bulk modulus, both at zero pressure and 0 K.", "In our tests, two codes' Grüneisen parameters differed by up to 0.15 for lines above 170 cm⁻¹, and mostly by up to 0.4 for those from 90 to 150, and none under 90 was compared. For a line near 90 cm⁻¹ that pressure softens fast, they were −5.9 and −4.4.", "Polar modes are taken at their transverse frequencies.", "The cell's angles change too, so the axes' changes needn't add up to the volume's.", "The values leave out spin–orbit coupling.", "The remaining notes are on the crystal's structure and ground state.", "Without spin–orbit coupling, a narrow gap in r²SCAN+rVV10 of a compound of Sb, Te, Hg or Tl can be too wide as well as too narrow."], "values": {"highest_mode_slope_cm-1_per_GPa": -11.9, "highest_mode_gruneisen_parameter": -1.04, "least_gruneisen_parameter_of_modes_from_50_cm-1": -1.04, "modes": [{"frequency_cm-1": 104, "symmetry": "B", "allowed_in": "Raman and infrared", "gruneisen_parameter": 1.3, "slope_cm-1_per_GPa": 8.2, "kinetic_energy_and_motion": "Se 55%, Te 45%"}, {"frequency_cm-1": 112, "symmetry": "A", "allowed_in": "Raman and infrared", "gruneisen_parameter": -0.4, "slope_cm-1_per_GPa": -2.5, "kinetic_energy_and_motion": "Se 58%, Te 42%"}, {"frequency_cm-1": 131, "symmetry": "B", "allowed_in": "Raman and infrared", "gruneisen_parameter": 0.7, "slope_cm-1_per_GPa": 5.6, "kinetic_energy_and_motion": "Se 80%, Te 20%"}, {"frequency_cm-1": 184, "symmetry": "A", "allowed_in": "Raman and infrared", "gruneisen_parameter": -0.62, "slope_cm-1_per_GPa": -6.7, "kinetic_energy_and_motion": "Se 86%"}, {"frequency_cm-1": 186, "symmetry": "B", "allowed_in": "Raman and infrared", "gruneisen_parameter": -0.21, "slope_cm-1_per_GPa": -2.3, "kinetic_energy_and_motion": "Se 54%, Te 46%"}, {"frequency_cm-1": 195, "symmetry": "A", "allowed_in": "Raman and infrared", "gruneisen_parameter": -1.04, "slope_cm-1_per_GPa": -11.9, "kinetic_energy_and_motion": "Se 100%; stretches Se–Se"}], "bulk_modulus_GPa": 17, "percent_change_of_axes_for_1_percent_of_volume": {"a": 0.61, "b": 0.49, "c": -0.1}}, "structure": {"cell": {"a": 7.6, "b": 4.257, "c": 5.345, "beta": 91.11}, "sites": [["Te", "2a", 0, 0, 0], ["Se", "4c", 0.1157, 0.6172, 0.6599]], "relaxed_in": "r²SCAN+rVV10", "starting_structure": "a calculated one from the Materials Project"}, "ground_state": {"method": "r²SCAN+rVV10", "program": "dft", "energy_above_hull_meV_per_atom": 0, "magnetic_order": "none"}, "notes_on_the_results": {"notes": ["A separate calculation of its harmonic spectrum, by frozen waves, found no imaginary mode at its own wavevectors."]}, "run_times": {"this_property": ["r²SCAN+rVV10 relaxation in a fixed cell, 7 runs (3 atoms, 480 k-points): from 5 s (1 step) to 13 s (5 steps) on 16 vCPUs (AMD EPYC), summing to 66 s.", "r²SCAN+rVV10 finite-difference Γ-point phonons with their ground state, 3 runs (3 atoms, 240 k-points): 15 to 23 s each on 16 vCPUs (AMD EPYC), summing to 58 s.", "Together these used 33 vCPU-minutes."]}}